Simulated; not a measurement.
{"formula": "Ce3NiPt2In3", "space_group": "P-62m", "property": "Bader charges", "method": {"name": "r²SCAN, with Bader's analysis of the density", "program": "our DFT code", "known_error": "In our tests on over 100 crystals, our DFT code's and VASP's mean charges of an element differed by 0.01 e in the median, and by about 0.3 e at most, in perchlorates, where our DFT code's match a calculation with all the electrons."}, "notes": ["A Bader charge is not an oxidation state: in a salt it's usually smaller, and in an alloy it also counts how the atoms share the space.", "Our own script averages the atoms' charges, and gives any maximum of the density on a bond between two like atoms of a non-metal or metalloid to those atoms.", "Electrons between the atoms, as in an electride, count as an atom's unless the density has a maximum there.", "The values leave out spin–orbit coupling.", "The remaining notes are on the crystal's structure and ground state.", "r²SCAN leaves the 4f electron of trivalent Ce at the Fermi level, which can make an insulator a metal. A partly filled 4f shell has several states in r²SCAN, and a calculation can end in one that is up to 0.1 eV per atom above the lowest.", "r²SCAN can give a metal moments that are too large, or that the real one lacks, and can choose the wrong order."], "caution": "The crystal's structure or ground state is in some doubt; see the notes after the results.", "structure": {"cell": {"a": 7.696, "c": 3.953}, "sites": [["Ce", "3f", 0.4156, 0, 0], ["Ni", "1a", 0, 0, 0], ["Pt", "2d", "1/3", "2/3", 0.5], ["In", "3g", 0.7601, 0, 0.5]], "relaxed_in": "r²SCAN", "starting_structure": "a calculated one from the Open Quantum Materials Database"}, "values": {"mean_charges_e": {"Ce": 1.47, "Ni": -0.78, "Pt": -1.62, "In": -0.13}, "mean_basin_volumes_Å3": {"Ce": 20.7, "Ni": 17.7, "Pt": 27.2, "In": 22.8}}, "ground_state": {"method": "r²SCAN", "program": "our DFT code", "energy_above_hull_meV_per_atom": 0, "magnetic_order": "ferromagnetic", "kind_of_order_is_decided_in_this_method": false}, "notes_on_the_results": {"notes": ["The remaining notes are on the crystal's structure and ground state.", "The magnetic order is undecided, since the states that were compared may fill their orbitals differently.", "Spin–orbit coupling takes the ground state's density of states at the Fermi level from 1.47 to 1.93 per eV per atom. So large a change may come from a sharp peak, and is then unreliable."]}, "run_times": {"this_property": ["Our DFT code, r²SCAN single point with Bader charges (9 atoms, 637 k-points, spin-polarised): 74 s on 16 vCPUs (AMD EPYC)."]}}